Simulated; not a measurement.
{"film": "hydrogenated amorphous silicon nitride (SiN:H) with 20% H", "guest": "Cu", "charge": "0", "method": "Plane-wave PAW DFT in our DFT code, at Γ, in fixed periodic cells with one added atom of the guest. Many starts were proposed by a learned potential, and r²SCAN found every structure here, with a cutoff of 330 eV, coarse grids and a held total spin. Energies are single points at those structures, with a free spin and the program's search for lower electronic states, in r²SCAN, r²SCAN+rVV10 and PBEsol at 570 eV, and in HSE06 and DD-PBE0 at 510 eV. (The cutoffs are smooth, and the program's warnings quote their upper ends, 10% higher.) Another method may prefer another site, spin or path than r²SCAN's. DD-PBE0 is PBE0 with 1/ε∞ of exact exchange, here 0.28. A full shell with a wide gap was tested for a magnetic state only in r²SCAN. There is no spin–orbit coupling, and no thermal or zero-point term. A cell's highest filled and lowest empty Kohn–Sham levels are given where they lie at the guest, shifted for its images, which can put them outside the gap.", "cells": "The film is modelled by 5 periodic cells, with no surface, which were chosen from 12 for a low energy and a wide gap. Each was built from chosen groups, with no dangling bond, by Wooten, Winer and Weaire's bond switching on our own rough springs, at a chosen 2.5 g/cm³, so its chemistry is assumed, and a deposited film has more defects. The learned potential PET-MAD-S 1.6 then relaxed each, with or without a brief anneal, and kept whichever of 40 or more local disturbances lowered it, and r²SCAN+rVV10 relaxed it to zero stress. This record uses 4 of them. Once relaxed, the fourth has one twofold N.", "check_against_measurements": "This film and charge haven't been checked. In the method's main check, which it missed, singly charged ions' barriers in SiO₂ and As₂Se₃ were about a quarter too low. Six looser comparisons were from 56% too low to 31% too high, and four disputed or doubtful measurements were missed by factors of 2 to 9.", "known_errors": "Cells' barriers scatter by a median 21% of their mean. A missed chain leaves a barrier too high, and a missed site too low. Searched twice as hard from another seed, 11 barriers under 2.8 eV moved by a mean of 7% (37% at worst). Higher ones are usually too high: 11 moved by a mean of 12% (39% at worst), mostly downwards. The RPA, at r²SCAN's structures, differed from 113 full shells' barriers by a mean of 4%, and VASP's r²SCAN from 14 barriers by 1%. In cells four times as large, 9 barriers at charge +1 moved by a mean of 1.4%, and 3 other saddles weren't found again. Real films have rarer and deeper traps, and other defects, than a few small cells do.", "film_alone": {"atoms_in_a_cell": {"Si": 44, "N": 62, "H": 26}, "density_g_per_cm3": 2.55, "r²SCAN_permittivity_at_Γ_as_a_median_of_three_cells": {"static": 6.71, "optical": 3.53}, "gap_at_Γ_eV": {"r²SCAN": 4.3, "r²SCAN+rVV10": 4.19, "PBEsol": 3.71, "HSE06": 5.17, "DD-PBE0": 6.19}, "flaws_summed_over_these_cells": {"N with 4 bonds": 1, "N with 2 bonds": 1}}, "definitions": "A cell's barrier is the highest top on the lowest chain of hops found that takes the guest from its lowest site to a site at least 10 Å away, and counts from the lowest site. The search, in r²SCAN, pulled the guest from the low sites in many directions, ran elastic bands between some of them, converged the saddles that mattered, and relaxed to both sides of each. The other methods were run only at the first site and r²SCAN's one or two highest tops, so they can miss their own highest. It's that atom's own barrier, with no field and no other defect. The charge is the whole cell's, and the barrier has no correction for its images. The film's strain energy is that of its atoms as they stand, with the guest taken away, over the untouched film. Its lasting change compares the last site with the first, each emptied and relaxed. Two of the film's atoms count as bonded up to 0.33 Å over their covalent radii's sum, unless both are Si, Ge, B or P and they share two or more N, O or C neighbours. A bond is listed as broken or made only if their distance also changes by over 0.5 Å, and a metal's contacts with metals, Si or Ge aren't listed.", "this_charge's_mean_energy_over_the_stablest_at_mid-gap_eV": {"r²SCAN": 0.78, "HSE06": 0.76}, "methods_spread_percent_of_r²SCAN's": 6, "methods_agree_on_the_cells'_order": false, "rates": {"about": "log₁₀ of the rate a second of such a move, from each method's mean barrier, with an assumed prefactor of 10¹³ a second, no field, and the film and the charge unchanged. An error of 0.2 eV is 1.5 powers of ten at 400 °C.", "100 °C": {"r²SCAN": -8.6, "r²SCAN+rVV10": -8.6, "PBEsol": -8.5, "HSE06": -7.4, "DD-PBE0": -7.5, "r²SCAN's_slowest_and_fastest_cells": [-12.8, -3.1]}, "400 °C": {"r²SCAN": 1.0, "r²SCAN+rVV10": 1.0, "PBEsol": 1.1, "HSE06": 1.7, "DD-PBE0": 1.6, "r²SCAN's_slowest_and_fastest_cells": [-1.3, 4.1]}}, "by_cell": {"cell 2": {"search": "149 pulls and 9 bands met 83 sites and 11 converged saddles, in 5,098 force calls, of which the last 3,813 gained little or nothing.", "r²SCAN": {"lowest_site": {"film's_bonds_changed": {"broken": {"Si–N": 1}, "made": {"Si–N": 1}}, "neighbours_Å": "H 1.77, N 2.09, N 2.10, Si 2.28, N 2.48", "guest's_Bader_charge_e": 0.41, "cell's_moment_μB": 1.0, "guest's_Hirshfeld_moment_μB": 0.31, "highest_filled_level": {"over_the_film's_valence_edge_eV": 2.0, "share_on_the_guest": 0.3}, "lowest_empty_level": {"over_the_film's_valence_edge_eV": 2.94, "share_on_the_guest": 0.31}, "film's_strain_energy_eV": 1.84}, "highest_top": {"distance_from_the_lowest_site_Å": 5.3, "film's_bonds_changed_since_then": "none", "neighbours_Å": "H 1.61, N 2.22, N 2.23", "guest's_Bader_charge_e": 0.57, "cell's_moment_μB": 1.0, "film's_strain_energy_eV": 2.23, "atoms_within_3.6_Å_of_the_guest_xyz": "H 1.03 -0.57 1.09; N -2.18 -0.42 0.04; H -1.77 -1.36 0.06; N -0.55 0.83 -2.00; H 1.11 -1.54 -1.35; H -0.65 2.48 -0.09; Si -2.13 0.10 -1.68; Si 0.10 2.37 -1.34; H -0.71 1.93 1.83; N 1.82 1.99 -1.00; Si 2.60 -0.45 1.38; N 1.60 -2.26 -1.88; H 2.98 -1.57 -0.62; H -1.22 -1.25 3.03; N 2.84 1.29 1.58; N 0.04 -3.50 0.14; N 3.45 -0.90 0.00"}, "hops": [{"top_eV": 1.63, "neighbours_at_the_top_Å": "N 2.03, N 2.16, N 2.35, N 2.38, Si 2.61", "next_site_eV": 1.46, "guest_moves_Å": 3.5, "film's_largest_move_Å": 1.1, "lesser_sites_passed": 1}, {"top_eV": 1.84, "neighbours_at_the_top_Å": "H 1.61, N 2.22, N 2.23", "next_site_eV": 0.38, "neighbours_there_Å": "H 1.83, N 2.04, N 2.04, N 2.10", "guest_moves_Å": 4.2, "film's_largest_move_Å": 1.3, "lesser_sites_passed": 3}, {"top_eV": 1.7, "neighbours_at_the_top_Å": "H 1.81, H 1.98, N 2.02, H 2.22", "next_site_eV": 1.15, "neighbours_there_Å": "H 1.61, N 1.99, N 2.38", "guest_moves_Å": 4.3, "film's_largest_move_Å": 1.3, "lesser_sites_passed": 1}, {"top_eV": 1.58, "neighbours_at_the_top_Å": "H 1.75, N 2.06", "next_site_eV": 1.06, "neighbours_there_Å": "N 2.02, N 2.03", "guest_moves_Å": 2.4, "film's_largest_move_Å": 1.0}], "film's_bonds_changed_at_the_end": "none", "lasting_change_in_the_film_eV": 0.03}}, "cell 3": {"search": "466 pulls and 14 bands met 164 sites and 56 converged saddles, in 18,055 force calls, of which the last 4,175 gained little or nothing. It had gone on from a lower site that was found after it first ended.", "r²SCAN": {"lowest_site": {"film's_bonds_changed": {"broken": {"Si–N": 2, "N–H": 2}, "made": {"Si–N": 2, "Si–H": 1, "N–H": 1}}, "neighbours_Å": "H 1.55, N 1.81, N 2.00", "guest's_Bader_charge_e": 0.75, "cell's_moment_μB": 1.0, "guest's_Hirshfeld_moment_μB": 0.29, "lowest_empty_level": {"over_the_film's_valence_edge_eV": 1.2, "share_on_the_guest": 0.28}, "film's_strain_energy_eV": 2.88, "atoms_within_3.6_Å_of_the_guest_xyz": "H 1.49 -0.11 -0.39; N -1.18 1.08 0.84; N -1.59 -0.89 -0.83; H -2.12 -0.07 -1.12; Si 1.62 -1.02 -1.70; Si -1.01 -1.67 -2.28; N 0.38 -0.80 -2.88; Si -1.59 2.56 0.13; Si -2.52 -1.72 0.43; N -2.27 -1.04 1.96; H 1.58 -2.41 -1.34; H 2.72 0.28 1.63; H 0.46 -3.09 0.63; Si -2.46 0.60 1.94; N -0.65 3.07 -1.23; H 0.29 3.40 -0.99; N 0.02 -0.55 3.51"}, "highest_top": {"distance_from_the_lowest_site_Å": 7.5, "film's_bonds_changed_since_then": {"broken": {"N–H": 1}, "made": {"N–H": 1}}, "neighbours_Å": "H 1.49, H 1.78, N 2.04, H 2.09, N 2.17, Si 2.41", "guest's_Bader_charge_e": 0.56, "cell's_moment_μB": 1.0, "guest's_Hirshfeld_moment_μB": 0.01, "film's_strain_energy_eV": 3.27}, "hops": [{"top_eV": 1.68, "neighbours_at_the_top_Å": "N 2.10, N 2.27, N 2.29, N 2.40, Si 2.53", "next_site_eV": 1.35, "neighbours_there_Å": "N 1.83, N 1.84", "guest_moves_Å": 4.4, "film's_largest_move_Å": 1.1, "lesser_sites_passed": 1}, {"top_eV": 1.59, "neighbours_at_the_top_Å": "N 1.90, N 2.04, Si 2.44, N 2.49", "next_site_eV": 0.74, "neighbours_there_Å": "N 1.92, N 2.01, N 2.05", "guest_moves_Å": 3.2, "film's_largest_move_Å": 1.7, "lesser_sites_passed": 1}, {"top_eV": 1.41, "neighbours_at_the_top_Å": "N 2.19, N 2.26, N 2.31", "next_site_eV": 0.95, "neighbours_there_Å": "N 1.99, N 2.01, H 2.07", "guest_moves_Å": 3.5, "film's_largest_move_Å": 1.2}, {"top_eV": 1.39, "neighbours_at_the_top_Å": "H 1.58, N 1.92, N 1.93, N 2.23", "next_site_eV": 0.62, "neighbours_there_Å": "H 1.60, H 1.97, N 1.99, N 2.01, N 2.11", "guest_moves_Å": 4.8, "film's_largest_move_Å": 1.4, "lesser_sites_passed": 5}, {"top_eV": 1.91, "neighbours_at_the_top_Å": "H 1.49, H 1.78, N 2.04, H 2.09, N 2.17, Si 2.41", "next_site_eV": 0.87, "neighbours_there_Å": "H 1.56, N 2.00, N 2.28, N 2.56", "guest_moves_Å": 3.5, "film's_largest_move_Å": 1.5, "lesser_sites_passed": 2}, {"top_eV": 1.3, "neighbours_at_the_top_Å": "H 1.65, N 2.27, N 2.55, N 2.58", "next_site_eV": 0.51, "neighbours_there_Å": "H 1.50, N 1.97, H 1.99, N 2.04", "guest_moves_Å": 3.4, "film's_largest_move_Å": 0.7}], "film's_bonds_changed_at_the_end": {"broken": {"N–H": 1}, "made": {"N–H": 1}}, "lasting_change_in_the_film_eV": -0.74}}, "cell 4": {"search": "260 pulls and 17 bands met 107 sites and 27 converged saddles, in 10,252 force calls, of which the last 4,100 gained little or nothing.", "r²SCAN": {"lowest_site": {"film's_bonds_changed": {"broken": {"N–H": 1}}, "neighbours_Å": "H 1.53, N 1.91, N 1.93", "guest's_Bader_charge_e": 0.74, "cell's_moment_μB": 1.0, "guest's_Hirshfeld_moment_μB": 0.49, "highest_filled_level": {"over_the_film's_valence_edge_eV": 1.13, "share_on_the_guest": 0.33}, "lowest_empty_level": {"over_the_film's_valence_edge_eV": 2.48, "share_on_the_guest": 0.44}, "film's_strain_energy_eV": 5.21}, "highest_top": {"distance_from_the_lowest_site_Å": 9.9, "film's_bonds_changed_since_then": {"broken": {"Si–N": 1}, "made": {"Si–N": 1, "N–H": 1}}, "neighbours_Å": "H 1.91, N 2.01, N 2.08", "guest's_Bader_charge_e": 0.62, "cell's_moment_μB": 1.0, "guest's_Hirshfeld_moment_μB": 0.02, "film's_strain_energy_eV": 3.65, "atoms_within_3.6_Å_of_the_guest_xyz": "H 1.81 0.60 0.10; N -0.16 -0.30 -1.98; N -1.67 -1.01 0.71; H 0.37 -1.18 -1.94; H 0.78 2.24 0.51; H 1.06 -0.84 2.02; H -1.64 -0.98 1.73; N 1.64 -1.45 1.46; Si 2.70 -0.59 0.40; Si -3.01 0.06 0.21; Si -1.77 -0.89 -2.30; Si -1.83 -2.72 0.12; H 0.97 0.84 3.06; Si 0.75 0.52 -3.24; N -2.88 1.74 0.48; N -1.71 -2.46 -1.61; N -3.07 -0.17 -1.50; N 0.93 2.13 -2.72; N 3.17 -1.27 -1.11"}, "hops": [{"top_eV": 1.36, "neighbours_at_the_top_Å": "H 1.47, N 1.94, N 2.15", "next_site_eV": 0.38, "neighbours_there_Å": "N 1.93, N 2.42", "guest_moves_Å": 1.6, "film's_largest_move_Å": 2.0, "lesser_sites_passed": 2}, {"top_eV": 1.22, "neighbours_at_the_top_Å": "H 1.70", "next_site_eV": 0.74, "neighbours_there_Å": "N 2.00", "guest_moves_Å": 5.5, "film's_largest_move_Å": 1.2, "lesser_sites_passed": 3}, {"top_eV": 1.43, "neighbours_at_the_top_Å": "H 1.55, H 1.60, Si 2.18", "next_site_eV": 1.06, "neighbours_there_Å": "H 1.48, H 1.58, Si 2.25", "guest_moves_Å": 3.5, "film's_largest_move_Å": 1.6, "lesser_sites_passed": 1}, {"top_eV": 1.38, "neighbours_at_the_top_Å": "H 1.50, H 2.19, H 2.21, Si 2.23, N 2.56", "next_site_eV": 0.99, "neighbours_there_Å": "H 1.47, N 2.01, Si 2.31", "guest_moves_Å": 1.5, "film's_largest_move_Å": 1.0}, {"top_eV": 1.42, "neighbours_at_the_top_Å": "H 1.49, N 2.31, Si 2.32", "next_site_eV": 1.04, "neighbours_there_Å": "H 1.50, H 1.84, N 2.14, Si 2.31", "guest_moves_Å": 1.6, "film's_largest_move_Å": 1.4}, {"top_eV": 1.48, "neighbours_at_the_top_Å": "H 1.91, N 2.01, N 2.08", "next_site_eV": 1.32, "neighbours_there_Å": "N 1.86, N 1.87", "guest_moves_Å": 2.4, "film's_largest_move_Å": 1.7, "lesser_sites_passed": 4}], "film's_bonds_changed_at_the_end": {"broken": {"Si–N": 1}, "made": {"Si–N": 1, "N–H": 1}}, "lasting_change_in_the_film_eV": 0.0}}}, "doubts": ["Some of these results are doubtful; see the notes after them."], "notes_on_the_results": {"doubts": ["At the highest top in cell 1, in r²SCAN, r²SCAN+rVV10, PBEsol, HSE06 and DD-PBE0, much of the spin lies in the film, away from the guest.", "At the highest top in cell 2, in r²SCAN+rVV10 and PBEsol, an electron lies in the film, away from the guest.", "At the highest top in cell 2, in r²SCAN, HSE06 and DD-PBE0, much of the spin lies in the film, away from the guest.", "At the highest top in cell 3, in r²SCAN, r²SCAN+rVV10, PBEsol, HSE06 and DD-PBE0, a hole lies in the film, or in a new bond between its anions.", "At the highest top in cell 4, in r²SCAN, r²SCAN+rVV10, PBEsol, HSE06 and DD-PBE0, much of the spin lies in the film, away from the guest.", "At the lowest site in cell 4, the guest binds to or undoes a flaw of the cell's own (N with 2 bonds), which may hold some of the charge, and may be rarer in a real film."]}, "run_times": ["further relaxations at one charge, in r²SCAN at the searches' cutoff, in our DFT code, 4 runs (133 atoms): 103 to 109 s each on one H200.", "a stretch of the search for hops, in r²SCAN at the searches' cutoff, in our DFT code, 4 runs (133 atoms): 918 to 1,949 s each on one H200.", "bands that could complete a lower chain, in r²SCAN at the searches' cutoff, in our DFT code, 4 runs (133 atoms): 60 to 98 s each on one H100.", "relaxations of the film with the guest taken out, in r²SCAN at the searches' cutoff, in our DFT code, 6 runs (132 atoms): 194 to 426 s each on 4 vCPUs (AMD EPYC, AMD EPYC 9755).", "single points in r²SCAN, with the search for lower states, in our DFT code, 15 runs (132 to 133 atoms): 42 to 636 s each on 8 vCPUs (AMD EPYC, AMD EPYC 9755).", "a stretch of the search for hops, in r²SCAN at the searches' cutoff, in our DFT code, 4 runs (133 atoms): 628 to 1,754 s each on one H100.", "searches for saddles and their ends with a learned potential, and not DFT, 2 runs (133 atoms): 350 to 478 s each on one shared H100.", "saddles from proposed paths, in r²SCAN at the searches' cutoff, in our DFT code (133 atoms): 106 s on one H100.", "single points in r²SCAN, then r²SCAN+rVV10, then PBEsol, with the search for lower states, in our DFT code, 10 runs (133 atoms): 111 to 272 s each on 8 vCPUs (AMD EPYC, AMD EPYC 9755).", "single points in HSE06, then DD-PBE0, with the search for lower states, in our DFT code, 8 runs (133 atoms): 25 to 41 s each on one H200.", "single points in HSE06, then DD-PBE0, with the search for lower states, in our DFT code, 2 runs (133 atoms): 28 to 43 s each on one H100."]}